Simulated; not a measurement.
{"formula": "Rb2LiInBr6", "space_group": "Fm-3m", "property": "relaxed structure and formation energy", "method": {"name": "r²SCAN+rVV10", "program": "dft"}, "notes": ["A learned potential took the relaxation's first steps, and DFT finished it. No distortion of lower symmetry was looked for, except any that an order of spins or orbitals brings, so the crystal may be unstable against one.", "The hull is built from a list of measured and predicted phases of these elements, in the same method. Most of those were relaxed by a learned potential and then loosely by DFT, which in a few left the potential's cell as it was.", "The formation energy is relative to bcc Rb, bcc Li, fcc In and solid Br₂.", "The gap of a halide in r²SCAN+rVV10 is typically 25 to 35% too narrow, by our tests."], "caution": "Some of these results are doubtful; see the notes after them.", "values": {"formation_energy_eV_per_atom": -1.57, "energy_above_hull_meV_per_atom": 13, "cohesive_energy_eV_per_atom": 3.05, "band_gap_eV": 2.24, "gap_is_direct": true, "least_direct_gap_eV": 2.24, "density_g_per_cm3": 4.19, "volume_Å3_per_atom": 30.6, "magnetic_order": "none", "dimensions_of_bonding": 3, "is_polar": false, "nearest_neighbours_Å": {"In–Br": 2.67, "Li–Br": 2.68, "Rb–Br": 3.78}, "neighbours": {"Rb": "12 Br at 3.78 Å [RbBr₁₂ cuboctahedron]", "Li": "6 Br at 2.68 Å [LiBr₆ octahedron]", "In": "6 Br at 2.67 Å [InBr₆ octahedron]", "Br": "1 In at 2.67 Å, 1 Li at 2.68 Å and 4 Rb at 3.78 Å"}, "lowest_mixture_of_other_formulas": [{"formula": "Rb3In2Br9", "space_group": "P6_3/mmc", "share_of_atoms": 0.467, "formation_energy_eV_per_atom": -1.471, "structure_is_from": "Alexandria"}, {"formula": "Rb3InBr6", "space_group": "Pnma", "share_of_atoms": 0.333, "formation_energy_eV_per_atom": -1.648, "structure_is_by_analogy": true}, {"formula": "LiBr", "space_group": "Fm-3m", "share_of_atoms": 0.2, "formation_energy_eV_per_atom": -1.736, "structure_is_from": "the Materials Project"}], "energy_above_that_mixture_meV_per_atom": 13}, "structure": {"cell": {"a": 10.697}, "sites": [["Rb", "8c", 0.25, 0.25, 0.25], ["Li", "4a", 0, 0, 0], ["In", "4b", 0.5, 0.5, 0.5], ["Br", "24e", 0.2508, 0, 0]], "relaxed_in": "r²SCAN+rVV10", "before_relaxation": {"source": "a calculated one from the Alexandria database", "space_group": "Fm-3m", "cell": {"a": 10.944}, "sites": [["Rb", "8c", 0.25, 0.25, 0.25], ["Li", "4a", 0, 0, 0], ["In", "4b", 0.5, 0.5, 0.5], ["Br", "24e", 0.2522, 0, 0]]}}, "notes_on_the_results": {"notes": ["Through its 6 Br, Li shares corners with 6 In. Through its 6 Br, In shares corners with 6 Li. That count leaves out Rb.", "Another structure of this formula, one from Alexandria in space group P2_1/c, lies 7 meV per atom below the crystal. That structure has a formation energy of −1.578 eV per atom and 30.5 Å³ per atom, and is listed with 20 atoms in its primitive cell. On its own mesh of k-points, that structure's gap is 2.6 eV in r²SCAN+rVV10.", "No moments survive from a start with parallel spins.", "The band gap is direct, at Γ."], "on_the_method": {"known_error": "On compounds with a large volume per atom in our tests, it missed measured formation enthalpies by 0.06 eV per atom and volumes by 1.7% on average. Its competing phases and elements may have used any of our builds. Put on one zero, their energies agreed within 0.13 meV per atom in nine of ten, but about one magnetic run in fifty ended in another state."}}, "run_times": {"relaxation_and_ground_state": ["The learned potential PET-MAD, first guess at the structure, which DFT may not use (10 atoms): 18 s on 4 vCPUs (AMD EPYC).", "r²SCAN+rVV10 single point, 2 runs (10 atoms): 6 s (3×3×3 k-mesh, spin-polarised) and 7 s (5×5×5 k-mesh) on 4 vCPUs (Intel Xeon).", "r²SCAN+rVV10 relaxation (10 atoms, 3×3×3 k-mesh, 5 steps): 7 s on 4 vCPUs (Intel Xeon).", "r²SCAN+rVV10 single point with band energies, 2 runs (10 atoms, 3×3×3 k-mesh): 6 s (bands at 20 k-points) and 7 s (bands at 2 k-points) on 4 vCPUs (Intel Xeon).", "Together these used 3.4 vCPU-minutes."]}}